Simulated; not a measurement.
{"formula": "Cs2Rb2P2O7", "space_group": "C2/m", "property": "relaxed structure and formation energy", "method": {"name": "r²SCAN", "program": "dft", "known_error": "On oxides and halides in our tests, it missed measured formation enthalpies by 0.07 eV per atom and volumes by 1% on average. Its competing phases and elements may have used any of our builds. Put on one zero, their energies agreed within 0.13 meV per atom in nine of ten, but about one magnetic run in fifty ended in another state."}, "notes": ["A learned potential took the relaxation's first steps, and DFT finished it. No distortion of lower symmetry was looked for, except any that an order of spins or orbitals brings, so the crystal may be unstable against one.", "The hull is built from a list of measured and predicted phases of these elements, in the same method. Most of those were relaxed by a learned potential and then loosely by DFT, which in a few left the potential's cell as it was.", "A label such as Cs1 counts that element's sites, in the structure's order.", "The formation energy is relative to bcc Cs, bcc Rb, black P (measured enthalpies usually start from red P or else from white P, which lies higher) and O₂ molecules.", "The gap in r²SCAN is typically 20 to 30% too narrow, by our tests."], "structure": {"cell": {"a": 10.404, "b": 6.699, "c": 7.393, "beta": 105.57}, "sites": [["Cs", "2a", 0, 0, 0], ["Cs", "2c", 0, 0, 0.5], ["Rb", "4i", 0.3282, 0, 0.2992], ["P", "4i", 0.3753, 0, 0.8085], ["O", "2b", 0, 0.5, 0], ["O", "4i", 0.249, 0, 0.8732], ["O", "8j", 0.1057, 0.3123, 0.2986]], "relaxed_in": "r²SCAN", "before_relaxation": {"source": "a calculated one from the Open Quantum Materials Database", "space_group": "C2/m", "cell": {"a": 10.371, "b": 6.607, "c": 7.381, "beta": 105.4}, "sites": [["Cs", "2a", 0, 0, 0], ["Cs", "2c", 0, 0, 0.5], ["Rb", "4i", 0.3267, 0, 0.2982], ["P", "4i", 0.374, 0, 0.8078], ["O", "2b", 0, 0.5, 0], ["O", "4i", 0.2465, 0, 0.8741], ["O", "8j", 0.1073, 0.3086, 0.3006]]}}, "values": {"formation_energy_eV_per_atom": -2.391, "energy_above_hull_meV_per_atom": 20, "cohesive_energy_eV_per_atom": 4.66, "band_gap_eV": 5.2, "gap_is_direct": true, "least_direct_gap_eV": 5.2, "density_g_per_cm3": 4.09, "volume_Å3_per_atom": 19.09, "magnetic_order": "none", "dimensions_of_bonding": 3, "is_polar": false, "nearest_neighbours_Å": {"P–O": 1.51, "Cs–O": 2.95, "Rb–O": 3.03}, "neighbours": {"Cs1": "8 O (2 at 2.98, 4 at 3.03 and 2 at 3.35 Å)", "Cs2": "6 O (4 at 2.95 and 2 at 3.24 Å) [CsO₆ octahedron, angles 84 to 96°]", "Rb": "10 O (8 at 3.03 to 3.20 and 2 at 3.60 Å) and 1 Cs at 3.54 Å", "P": "4 O (1 at 1.51, 2 at 1.53 and 1 at 1.64 Å)", "O1": "2 P at 1.64 Å (180° apart), 2 Rb at 3.20 Å and 2 Cs at 3.35 Å", "O2": "1 P at 1.51 Å, 2 Cs at 2.98 and 3.24 Å and 3 Rb (1 at 3.03 and 2 at 3.60 Å)", "O3": "1 P at 1.53 Å, 2 Cs at 2.95 and 3.03 Å and 3 Rb (1 at 3.12, 1 at 3.13 and 1 at 3.15 Å)"}, "shortest_distances_of_other_pairs_Å": {"Rb–P": 3.39, "Cs–Cs": 3.7, "Cs–P": 3.73, "Rb–Rb": 3.99}, "lowest_mixture_of_other_formulas": [{"formula": "Cs4P2O7", "space_group": "P6_3/mmc", "share_of_atoms": 0.5, "formation_energy_eV_per_atom": -2.413, "structure_is_by_analogy": true}, {"formula": "Rb4P2O7", "space_group": "P6_3/mmc", "share_of_atoms": 0.5, "formation_energy_eV_per_atom": -2.411, "structure_is_by_analogy": true}], "energy_above_that_mixture_meV_per_atom": 20}, "notes_on_the_results": {"notes": ["Through its 4 O, P shares a corner with 1 P (P–O–P 180°). That count leaves out Cs and Rb.", "Another structure of this formula, one from OQMD in space group C2/m too but with its atoms arranged differently, lies 19 meV per atom below the crystal. That structure has a formation energy of −2.411 eV per atom and 19.0 Å³ per atom, and is listed with 13 atoms in its primitive cell. On its own mesh of k-points, that structure's gap is 5.3 eV in r²SCAN.", "No moments survive from a start with parallel spins.", "The band gap is direct, at Γ. The valence bands are as high at the zone-boundary point k = (0, 0, 0.5), to within 0.01 eV. Here k is in the reciprocal axes of the conventional cell."]}, "run_times": {"relaxation_and_ground_state": ["The learned potential PET-MAD, first guess at the structure, which DFT may not use (13 atoms): 18 s on 4 vCPUs (AMD EPYC).", "r²SCAN single point, 2 runs (13 atoms): 17 s (45 k-points, spin-polarised) and 20 s (180 k-points) on 4 vCPUs (Intel Xeon).", "r²SCAN relaxation (13 atoms, 45 k-points, 5 steps): 27 s on 16 vCPUs (Intel Xeon).", "r²SCAN single point with band energies (13 atoms, 36 k-points, bands at 90 k-points): 11 s on 16 vCPUs (Intel Xeon).", "r²SCAN single point with band energies (13 atoms, 36 k-points, bands at 20 k-points): 10 s on 4 vCPUs (Intel Xeon).", "Together these used 14 vCPU-minutes."]}}